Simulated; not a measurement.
{"material": "amorphous B₀.₇Ga₀.₃O₁.₂₉N₀.₁₄ on GaAs", "family": "amorphous insulators on silicon, germanium and other cubic channels", "design": {"channel": "GaAs", "host": "B", "guest": "Ga", "share": 0.3, "nitrogen": 0.1}, "what": "one periodic stack of amorphous B₀.₇Ga₀.₃O₁.₂₉N₀.₁₄ and GaAs(001), with two interfaces", "formula": "Ga69As40B48N11O99", "method": "A stack is periodic, with two abrupt interfaces on GaAs(001), and has no native oxide, interlayer, hydrogen or fixed charge. Both of the channel's faces end in Ga. The insulator has just enough extra anions to take the electrons of the faces' cut bonds. The insulator was melted and quenched between the faces by the learned potential PET-MAD, with every mass set to 25 u, under restraints that keep the channel whole, its back bonds free of anions, the anions apart and the film unpolarised. Then r²SCAN relaxed it for up to about eight steps at one k-point, with the channel's inner planes held, and lined up the two sides by the potentials at their atoms. The insulator's edges are medians over 6 cells of the glass alone, which PET-MAD quenched and r²SCAN relaxed. They are from PBE0 with 1/ε∞ of exact exchange, in one snapshot of PET-MAD's zero-point and 300 K vibrations. The channel's edges are HSE06's at r²SCAN's lattice, with the valence edge raised as spin–orbit coupling raises r²SCAN's. The code is our DFT code, but for the channel's lattice and spin–orbit shift and the glass's ε∞, which are VASP's.", "check_against_measurements": {"summary": "This method failed its check, against internal photoemission from one group on 12 channels and photoemission from seven groups on silicon. Between channels, a change in the insulator's conduction edge over the channel's valence edge was 0.68 eV off (root mean square), where 0.5 was allowed and predicting no change gives 0.70. A change of insulator was 0.69 eV off for electrons, against 0.64, and 0.87 for holes, against 0.92. Without silica, both were about twice as far off as predicting no change. Against internal photoemission, the conduction edges of insulators other than silica lay 0.5 eV too low on silicon, on average, and 0.5 eV too high on germanium. Barriers for holes were 0.7 eV too high on average, and Al₂O₃'s and HfO₂'s on silicon 0.9 to 2.3 eV too high. Nine of the alloy channels weren't compared, SiGe among them. The channel's gap, which the barrier for electrons subtracts, is unchecked, as are the density, the permittivity and the bonds.", "properties": {}}, "caveats": ["The potential feels no long-range field, and it sets where the ions near the interface end up, and so the interface's dipole. Melting eight pairs again in r²SCAN moved their mean barriers by up to 0.7 eV, and the standard errors leave that out.", "A stack has a gap if r²SCAN gives it over 0.3 eV at its one k-point. The others are averaged in, and the mean is unsound if they are the majority.", "By our own rule, a cell is partly crystallised if its cations' strongest Bragg peak is over half a perfect crystal's. Glassy ones have 0.15 to 0.4 of it, and some lie between.", "The hybrid's gaps of these glasses can miss those of real films by about 2 eV either way. Silica's is 9.9 eV against a measured 8.9 (Afanas'ev and Stesmans, 2000)."], "this_stack": {"electron_barrier_ev": 1.795, "hole_barrier_ev": 4.13, "r2scan_gap_at_one_k_point_ev": 1.756}, "mean_of_all_stacks": {"electron_barrier_ev": 2.097, "hole_barrier_ev": 3.828, "percent_with_a_gap": 80.0}, "partly_crystallised": false, "strongest_bragg_peak_of_the_cations": 0.116, "mean_atom_of_the_channel_faces": {"bonds_to_insulator_anions": 2.125, "bonds_to_insulator_cations": 0.062, "bonds_along_the_face": 0.0, "share_with_under_four_bonds": 0.062}, "largest_force_left_ev_angstrom": 0.072, "quench_ps": 14.7, "structure_from_learned_potential": {"lattice_angstrom": [[11.336, 0.0, 0.0], [0.0, 11.336, 0.0], [0.0, 0.0, 33.863]], "sites_fractional": [["Ga", 0.9748, 0.968, 0.4135], ["Ga", 0.2192, 0.2253, 0.4061], ["Ga", 0.9721, 0.4843, 0.4161], ["Ga", 0.2738, 0.7581, 0.423], ["Ga", 0.5553, 0.0214, 0.4334], ["Ga", 0.7612, 0.2455, 0.4137], ["Ga", 0.5825, 0.5108, 0.4265], ["Ga", 0.7227, 0.7747, 0.4196], ["As", 0.1188, 0.384, 0.3748], ["As", 0.3867, 0.1202, 0.3814], ["As", 0.1299, 0.8638, 0.3792], ["As", 0.3901, 0.6163, 0.3843], ["As", 0.6307, 0.3707, 0.3743], ["As", 0.8815, 0.1201, 0.3721], ["As", 0.612, 0.8938, 0.3741], ["As", 0.8667, 0.6361, 0.379], ["Ga", 0.0013, 0.2513, 0.3326], ["Ga", 0.2527, 0.9994, 0.3373], ["Ga", 0.9994, 0.7459, 0.3359], ["Ga", 0.259, 0.5094, 0.3369], ["Ga", 0.4941, 0.2493, 0.3353], ["Ga", 0.7485, 0.0002, 0.3329], ["Ga", 0.4941, 0.748, 0.337], ["Ga", 0.7546, 0.505, 0.3351], ["As", 0.125, 0.125, 0.2929], ["As", 0.375, 0.375, 0.2929], ["As", 0.125, 0.625, 0.2929], ["As", 0.375, 0.875, 0.2929], ["As", 0.625, 0.125, 0.2929], ["As", 0.875, 0.375, 0.2929], ["As", 0.625, 0.625, 0.2929], ["As", 0.875, 0.875, 0.2929], ["Ga", 0.0, 0.0, 0.2511], ["Ga", 0.25, 0.25, 0.2511], ["Ga", 0.0, 0.5, 0.2511], ["Ga", 0.25, 0.75, 0.2511], ["Ga", 0.5, 0.0, 0.2511], ["Ga", 0.75, 0.25, 0.2511], ["Ga", 0.5, 0.5, 0.2511], ["Ga", 0.75, 0.75, 0.2511], ["As", 0.125, 0.375, 0.2092], ["As", 0.375, 0.125, 0.2092], ["As", 0.125, 0.875, 0.2092], ["As", 0.375, 0.625, 0.2092], ["As", 0.625, 0.375, 0.2092], ["As", 0.875, 0.125, 0.2092], ["As", 0.625, 0.875, 0.2092], ["As", 0.875, 0.625, 0.2092], ["Ga", 0.0, 0.25, 0.1674], ["Ga", 0.25, 0.0, 0.1674], ["Ga", 0.0, 0.75, 0.1674], ["Ga", 0.25, 0.5, 0.1674], ["Ga", 0.5, 0.25, 0.1674], ["Ga", 0.75, 0.0, 0.1674], ["Ga", 0.5, 0.75, 0.1674], ["Ga", 0.75, 0.5, 0.1674], ["As", 0.125, 0.125, 0.1255], ["As", 0.375, 0.375, 0.1255], ["As", 0.125, 0.625, 0.1255], ["As", 0.375, 0.875, 0.1255], ["As", 0.625, 0.125, 0.1255], ["As", 0.875, 0.375, 0.1255], ["As", 0.625, 0.625, 0.1255], ["As", 0.875, 0.875, 0.1255], ["Ga", 0.9986, 0.0036, 0.0843], ["Ga", 0.2488, 0.2525, 0.0825], ["Ga", 0.0073, 0.4966, 0.0837], ["Ga", 0.2537, 0.751, 0.0808], ["Ga", 0.4932, 0.0025, 0.0833], ["Ga", 0.7528, 0.2485, 0.0845], ["Ga", 0.4967, 0.504, 0.0839], ["Ga", 0.7497, 0.7516, 0.0843], ["As", 0.1311, 0.3791, 0.0384], ["As", 0.3725, 0.1307, 0.0389], ["As", 0.1301, 0.8916, 0.0414], ["As", 0.3793, 0.6228, 0.0375], ["As", 0.6301, 0.3799, 0.0455], ["As", 0.8725, 0.1244, 0.042], ["As", 0.615, 0.8728, 0.044], ["As", 0.8932, 0.635, 0.0454], ["Ga", 0.0069, 0.2427, 0.0018], ["Ga", 0.2232, 0.0363, 0.9954], ["Ga", 0.9856, 0.7895, 0.0028], ["Ga", 0.2623, 0.4946, 0.9918], ["Ga", 0.4946, 0.2732, 0.0033], ["Ga", 0.7381, 0.9957, 0.0036], ["Ga", 0.5358, 0.7213, 0.9985], ["Ga", 0.7486, 0.5244, 0.0109], ["O", 0.5702, 0.1032, 0.5326], ["O", 0.9121, 0.5564, 0.8307], ["B", 0.3691, 0.3138, 0.8437], ["Ga", 0.6968, 0.5433, 0.9319], ["B", 0.8143, 0.9592, 0.5585], ["B", 0.7354, 0.184, 0.7873], ["B", 0.309, 0.5007, 0.5408], ["O", 0.2245, 0.7212, 0.472], ["Ga", 0.1828, 0.624, 0.7516], ["O", 0.1327, 0.1381, 0.4406], ["O", 0.3838, 0.9824, 0.6464], ["B", 0.0374, 0.5068, 0.5029], ["O", 0.0888, 0.6622, 0.5948], ["Ga", 0.1967, 0.8636, 0.569], ["O", 0.7973, 0.2503, 0.8122], ["O", 0.7163, 0.3568, 0.7246], ["B", 0.153, 0.2903, 0.8562], ["B", 0.9919, 0.815, 0.9135], ["B", 0.5301, 0.5702, 0.8761], ["Ga", 0.0633, 0.1435, 0.919], ["O", 0.4223, 0.1959, 0.6028], ["O", 0.4066, 0.3233, 0.8801], ["Ga", 0.6424, 0.8271, 0.5124], ["O", 0.1771, 0.9676, 0.7379], ["B", 0.2164, 0.805, 0.8133], ["B", 0.7307, 0.5963, 0.5254], ["B", 0.8748, 0.3752, 0.9374], ["O", 0.2198, 0.5738, 0.6546], ["O", 0.0381, 0.5191, 0.4637], ["O", 0.1627, 0.2403, 0.8911], ["O", 0.3967, 0.3916, 0.9822], ["O", 0.6691, 0.1416, 0.619], ["B", 0.6884, 0.6464, 0.6487], ["Ga", 0.7755, 0.7775, 0.9513], ["O", 0.2911, 0.9663, 0.9525], ["O", 0.7151, 0.0283, 0.8532], ["Ga", 0.6075, 0.2537, 0.4906], ["B", 0.1971, 0.5352, 0.9076], ["O", 0.2494, 0.3306, 0.8332], ["O", 0.8697, 0.0634, 0.5634], ["Ga", 0.5717, 0.1832, 0.5805], ["B", 0.2661, 0.2569, 0.72], ["O", 0.4209, 0.6169, 0.8743], ["N", 0.0778, 0.5398, 0.7825], ["O", 0.3593, 0.8916, 0.4403], ["O", 0.7725, 0.2409, 0.6679], ["O", 0.2031, 0.9272, 0.8086], ["O", 0.7807, 0.667, 0.9089], ["O", 0.0532, 0.7992, 0.8793], ["O", 0.6709, 0.6927, 0.5369], ["O", 0.5779, 0.1845, 0.8508], ["B", 0.5703, 0.8316, 0.9241], ["B", 0.7892, 0.3217, 0.6966], ["O", 0.9242, 0.0334, 0.816], ["O", 0.5799, 0.8121, 0.885], ["O", 0.7752, 0.0855, 0.7676], ["N", 0.0285, 0.759, 0.9496], ["B", 0.8498, 0.004, 0.7845], ["O", 0.4743, 0.7783, 0.9454], ["O", 0.1161, 0.4873, 0.8847], ["O", 0.4481, 0.387, 0.732], ["B", 0.1703, 0.7609, 0.8803], ["B", 0.5447, 0.2281, 0.8157], ["O", 0.8474, 0.8843, 0.4351], ["B", 0.3963, 0.1643, 0.492], ["Ga", 0.9299, 0.1915, 0.8358], ["O", 0.7082, 0.4906, 0.5453], ["O", 0.6377, 0.6515, 0.4412], ["O", 0.4455, 0.2615, 0.4798], ["O", 0.2827, 0.8175, 0.6163], ["Ga", 0.1324, 0.3874, 0.7885], ["O", 0.067, 0.6003, 0.5277], ["O", 0.1506, 0.617, 0.9826], ["O", 0.0381, 0.8575, 0.5803], ["O", 0.2185, 0.0227, 0.5642], ["O", 0.0009, 0.2013, 0.5865], ["O", 0.845, 0.8711, 0.99], ["O", 0.5792, 0.4448, 0.5991], ["Ga", 0.3641, 0.7237, 0.9091], ["O", 0.1049, 0.1371, 0.9738], ["Ga", 0.5687, 0.2884, 0.725], ["B", 0.1372, 0.9708, 0.6994], ["Ga", 0.9754, 0.4466, 0.8622], ["O", 0.3062, 0.1613, 0.5217], ["N", 0.9987, 0.5635, 0.6639], ["B", 0.0169, 0.0888, 0.6577], ["B", 0.8713, 0.7974, 0.7978], ["N", 0.44, 0.0438, 0.4807], ["O", 0.2472, 0.9702, 0.4969], ["B", 0.6539, 0.1133, 0.8717], ["O", 0.1828, 0.2943, 0.6], ["B", 0.0922, 0.2282, 0.6117], ["N", 0.6836, 0.1389, 0.4532], ["B", 0.5091, 0.0091, 0.5175], ["B", 0.0092, 0.7564, 0.5978], ["O", 0.2261, 0.5365, 0.571], ["O", 0.7916, 0.4366, 0.9611], ["O", 0.0879, 0.1836, 0.6497], ["B", 0.1227, 0.5976, 0.5626], ["B", 0.6192, 0.165, 0.946], ["O", 0.8529, 0.8904, 0.772], ["B", 0.9327, 0.1046, 0.5945], ["O", 0.6216, 0.5912, 0.8515], ["Ga", 0.4225, 0.1345, 0.6578], ["Ga", 0.7057, 0.7239, 0.8629], ["N", 0.0448, 0.3106, 0.8319], ["O", 0.0427, 0.2171, 0.4981], ["O", 0.8121, 0.5852, 0.4963], ["O", 0.2653, 0.7475, 0.5413], ["B", 0.2004, 0.9006, 0.7685], ["O", 0.554, 0.4947, 0.91], ["O", 0.7829, 0.8856, 0.5881], ["O", 0.9358, 0.0502, 0.6308], ["B", 0.2923, 0.9087, 0.6456], ["B", 0.9628, 0.3007, 0.5104], ["O", 0.693, 0.7552, 0.6313], ["B", 0.3425, 0.4299, 0.7432], ["O", 0.9304, 0.1222, 0.8859], ["O", 0.8562, 0.3752, 0.4332], ["O", 0.7925, 0.5964, 0.662], ["O", 0.2667, 0.8545, 0.8934], ["B", 0.6646, 0.1891, 0.6563], ["O", 0.9074, 0.3752, 0.6955], ["B", 0.3423, 0.9594, 0.4714], ["B", 0.2528, 0.0492, 0.5278], ["B", 0.2685, 0.685, 0.5064], ["B", 0.1275, 0.6808, 0.95], ["Ga", 0.7878, 0.0048, 0.4697], ["B", 0.9779, 0.5991, 0.8005], ["O", 0.7762, 0.9328, 0.5208], ["Ga", 0.7945, 0.4307, 0.482], ["O", 0.0352, 0.0305, 0.6928], ["Ga", 0.4261, 0.3868, 0.9278], ["B", 0.0425, 0.1401, 0.4674], ["O", 0.9519, 0.2953, 0.9525], ["O", 0.6522, 0.1177, 0.9812], ["O", 0.6359, 0.4058, 0.4694], ["O", 0.5361, 0.2551, 0.9493], ["B", 0.2287, 0.9481, 0.9189], ["O", 0.3634, 0.3971, 0.5446], ["O", 0.9566, 0.055, 0.4627], ["O", 0.6677, 0.1292, 0.9115], ["O", 0.6422, 0.8922, 0.4621], ["N", 0.673, 0.6421, 0.9785], ["O", 0.322, 0.544, 0.7506], ["O", 0.887, 0.8776, 0.9113], ["O", 0.8658, 0.4032, 0.8986], ["O", 0.2274, 0.7761, 0.772], ["O", 0.5095, 0.8998, 0.5317], ["Ga", 0.3119, 0.2723, 0.5718], ["N", 0.2008, 0.6668, 0.9132], ["B", 0.5313, 0.5447, 0.6169], ["O", 0.844, 0.2929, 0.507], ["O", 0.9456, 0.7106, 0.7855], ["O", 0.1253, 0.6825, 0.7056], ["B", 0.95, 0.4675, 0.6804], ["O", 0.4396, 0.2848, 0.8118], ["O", 0.2099, 0.7264, 0.8415], ["B", 0.7942, 0.7958, 0.6137], ["O", 0.1943, 0.9177, 0.6691], ["O", 0.4362, 0.596, 0.6017], ["O", 0.6113, 0.3093, 0.5474], ["O", 0.8156, 0.8066, 0.8345], ["B", 0.6295, 0.4204, 0.5636], ["Ga", 0.8602, 0.9746, 0.8684], ["O", 0.6126, 0.216, 0.7807], ["O", 0.3221, 0.5729, 0.5093], ["O", 0.1301, 0.001, 0.9073], ["Ga", 0.2924, 0.6475, 0.6144], ["B", 0.9, 0.6367, 0.6487], ["O", 0.6527, 0.8848, 0.9467], ["N", 0.9052, 0.7338, 0.6215], ["O", 0.5874, 0.5842, 0.6507], ["O", 0.3019, 0.1824, 0.6951], ["N", 0.237, 0.342, 0.7459], ["O", 0.0122, 0.4055, 0.5234], ["B", 0.1246, 0.6108, 0.6744], ["O", 0.2752, 0.4759, 0.932], ["N", 0.5613, 0.1897, 0.6808]]}, "structure_after_r2scan": {"lattice_angstrom": [[11.336, 0.0, 0.0], [0.0, 11.336, 0.0], [0.0, 0.0, 33.863]], "sites_fractional": [["Ga", 0.9725, 0.9632, 0.4129], ["Ga", 0.2171, 0.2225, 0.4069], ["Ga", 0.97, 0.4792, 0.4135], ["Ga", 0.2698, 0.7526, 0.4242], ["Ga", 0.55, 0.0154, 0.432], ["Ga", 0.7597, 0.2392, 0.4128], ["Ga", 0.5787, 0.5093, 0.4254], ["Ga", 0.7251, 0.7676, 0.4167], ["As", 0.1201, 0.3805, 0.3744], ["As", 0.3848, 0.1191, 0.3819], ["As", 0.1289, 0.86, 0.3797], ["As", 0.3889, 0.6131, 0.3851], ["As", 0.6298, 0.3677, 0.3741], ["As", 0.8824, 0.1166, 0.3718], ["As", 0.6121, 0.8903, 0.3729], ["As", 0.8663, 0.6318, 0.3776], ["Ga", 0.0008, 0.2501, 0.3324], ["Ga", 0.2511, 0.9974, 0.3375], ["Ga", 0.9987, 0.7455, 0.3353], ["Ga", 0.259, 0.5078, 0.3366], ["Ga", 0.4927, 0.2475, 0.3352], ["Ga", 0.7479, 0.9991, 0.3325], ["Ga", 0.4923, 0.7459, 0.3368], ["Ga", 0.7524, 0.5022, 0.3344], ["As", 0.125, 0.125, 0.2929], ["As", 0.375, 0.375, 0.2929], ["As", 0.125, 0.625, 0.2929], ["As", 0.375, 0.875, 0.2929], ["As", 0.625, 0.125, 0.2929], ["As", 0.875, 0.375, 0.2929], ["As", 0.625, 0.625, 0.2929], ["As", 0.875, 0.875, 0.2929], ["Ga", 0.0, 0.0, 0.2511], ["Ga", 0.25, 0.25, 0.2511], ["Ga", 0.0, 0.5, 0.2511], ["Ga", 0.25, 0.75, 0.2511], ["Ga", 0.5, 0.0, 0.2511], ["Ga", 0.75, 0.25, 0.2511], ["Ga", 0.5, 0.5, 0.2511], ["Ga", 0.75, 0.75, 0.2511], ["As", 0.125, 0.375, 0.2092], ["As", 0.375, 0.125, 0.2092], ["As", 0.125, 0.875, 0.2092], ["As", 0.375, 0.625, 0.2092], ["As", 0.625, 0.375, 0.2092], ["As", 0.875, 0.125, 0.2092], ["As", 0.625, 0.875, 0.2092], ["As", 0.875, 0.625, 0.2092], ["Ga", 0.0, 0.25, 0.1674], ["Ga", 0.25, 0.0, 0.1674], ["Ga", 0.0, 0.75, 0.1674], ["Ga", 0.25, 0.5, 0.1674], ["Ga", 0.5, 0.25, 0.1674], ["Ga", 0.75, 0.0, 0.1674], ["Ga", 0.5, 0.75, 0.1674], ["Ga", 0.75, 0.5, 0.1674], ["As", 0.125, 0.125, 0.1255], ["As", 0.375, 0.375, 0.1255], ["As", 0.125, 0.625, 0.1255], ["As", 0.375, 0.875, 0.1255], ["As", 0.625, 0.125, 0.1255], ["As", 0.875, 0.375, 0.1255], ["As", 0.625, 0.625, 0.1255], ["As", 0.875, 0.875, 0.1255], ["Ga", 0.0009, 0.0007, 0.0843], ["Ga", 0.2502, 0.249, 0.0827], ["Ga", 0.0083, 0.495, 0.0839], ["Ga", 0.2539, 0.7488, 0.0809], ["Ga", 0.4944, 0.0004, 0.0832], ["Ga", 0.7534, 0.2468, 0.0847], ["Ga", 0.498, 0.5018, 0.0839], ["Ga", 0.7491, 0.7507, 0.0842], ["As", 0.1299, 0.3733, 0.039], ["As", 0.3704, 0.1244, 0.0386], ["As", 0.1269, 0.8844, 0.0407], ["As", 0.3768, 0.6182, 0.0379], ["As", 0.6288, 0.3744, 0.0451], ["As", 0.8731, 0.1208, 0.0425], ["As", 0.6129, 0.8682, 0.0432], ["As", 0.891, 0.6315, 0.0455], ["Ga", 0.0067, 0.237, 0.0021], ["Ga", 0.2214, 0.0268, 0.9952], ["Ga", 0.9798, 0.7825, 0.0021], ["Ga", 0.2608, 0.4844, 0.9928], ["Ga", 0.492, 0.2669, 0.0038], ["Ga", 0.7407, 0.9915, 0.0049], ["Ga", 0.5312, 0.7151, 0.9985], ["Ga", 0.7473, 0.5192, 0.0115], ["O", 0.5631, 0.0861, 0.5343], ["O", 0.9006, 0.5369, 0.8299], ["B", 0.3568, 0.2944, 0.8437], ["Ga", 0.6867, 0.532, 0.9332], ["B", 0.7902, 0.9529, 0.5572], ["B", 0.7214, 0.1618, 0.7897], ["B", 0.2847, 0.4898, 0.5415], ["O", 0.2245, 0.7256, 0.475], ["Ga", 0.1683, 0.6049, 0.7502], ["O", 0.1271, 0.1373, 0.4407], ["O", 0.3716, 0.9804, 0.6377], ["B", 0.0308, 0.5075, 0.4987], ["O", 0.0622, 0.6571, 0.5923], ["Ga", 0.1726, 0.8628, 0.5682], ["O", 0.7776, 0.2273, 0.8162], ["O", 0.7012, 0.3395, 0.7291], ["B", 0.1411, 0.2731, 0.8571], ["B", 0.9855, 0.7965, 0.9132], ["B", 0.5189, 0.5489, 0.8762], ["Ga", 0.0561, 0.1257, 0.9205], ["O", 0.4145, 0.1946, 0.6023], ["O", 0.4017, 0.3121, 0.8788], ["Ga", 0.6352, 0.813, 0.5082], ["O", 0.1197, 0.9322, 0.7385], ["B", 0.1968, 0.7833, 0.8133], ["B", 0.7247, 0.585, 0.5256], ["B", 0.8675, 0.3635, 0.9381], ["O", 0.1969, 0.5789, 0.6512], ["O", 0.0338, 0.5271, 0.4601], ["O", 0.1544, 0.2181, 0.8909], ["O", 0.3976, 0.3873, 0.9825], ["O", 0.6577, 0.1418, 0.6192], ["B", 0.6634, 0.6327, 0.6448], ["Ga", 0.7655, 0.7672, 0.9507], ["O", 0.2855, 0.9546, 0.9518], ["O", 0.7047, 0.002, 0.8547], ["Ga", 0.6063, 0.2492, 0.4885], ["B", 0.1873, 0.5144, 0.9078], ["O", 0.237, 0.3152, 0.8339], ["O", 0.8349, 0.0623, 0.5638], ["Ga", 0.5625, 0.1755, 0.5792], ["B", 0.2544, 0.2427, 0.7194], ["O", 0.408, 0.5919, 0.8744], ["N", 0.0655, 0.52, 0.7817], ["O", 0.3594, 0.8854, 0.4388], ["O", 0.756, 0.2442, 0.6683], ["O", 0.164, 0.9015, 0.8088], ["O", 0.7671, 0.6528, 0.9081], ["O", 0.0441, 0.7768, 0.8787], ["O", 0.6617, 0.6815, 0.5349], ["O", 0.5506, 0.1402, 0.85], ["B", 0.558, 0.812, 0.9221], ["B", 0.7711, 0.3183, 0.6989], ["O", 0.9128, 0.0174, 0.8185], ["O", 0.5625, 0.7887, 0.8831], ["O", 0.7666, 0.0673, 0.7691], ["N", 0.0243, 0.7443, 0.9496], ["B", 0.8414, 0.9863, 0.7866], ["O", 0.4647, 0.7583, 0.9447], ["O", 0.1065, 0.4657, 0.8846], ["O", 0.4355, 0.3676, 0.7339], ["B", 0.1615, 0.7401, 0.8805], ["B", 0.5246, 0.1941, 0.8161], ["O", 0.8449, 0.8788, 0.4335], ["B", 0.3943, 0.156, 0.4922], ["Ga", 0.9156, 0.1766, 0.8386], ["O", 0.7031, 0.482, 0.5472], ["O", 0.6389, 0.6482, 0.4406], ["O", 0.4437, 0.2543, 0.4811], ["O", 0.249, 0.8188, 0.6174], ["Ga", 0.1205, 0.3686, 0.7895], ["O", 0.0487, 0.5999, 0.5253], ["O", 0.1491, 0.6057, 0.9834], ["O", 0.0135, 0.8536, 0.578], ["O", 0.1958, 0.0184, 0.5598], ["O", 0.9721, 0.1901, 0.5916], ["O", 0.8394, 0.8638, 0.9882], ["O", 0.5475, 0.4394, 0.5928], ["Ga", 0.3553, 0.7032, 0.9085], ["O", 0.1027, 0.129, 0.9745], ["Ga", 0.5554, 0.2677, 0.7276], ["B", 0.1318, 0.9176, 0.6979], ["Ga", 0.9637, 0.4312, 0.8627], ["O", 0.3011, 0.1521, 0.521], ["N", 0.9751, 0.5639, 0.6617], ["B", 0.0127, 0.0211, 0.6479], ["B", 0.8604, 0.7768, 0.7976], ["N", 0.4363, 0.0368, 0.4803], ["O", 0.2409, 0.9645, 0.4937], ["B", 0.6371, 0.0844, 0.8719], ["O", 0.1648, 0.2629, 0.5993], ["B", 0.0818, 0.1846, 0.609], ["N", 0.6805, 0.1335, 0.4524], ["B", 0.5032, 0.9959, 0.517], ["B", 0.9823, 0.7511, 0.5944], ["O", 0.1971, 0.5237, 0.5702], ["O", 0.787, 0.4283, 0.9615], ["O", 0.1013, 0.0982, 0.6377], ["B", 0.0981, 0.5905, 0.5608], ["B", 0.6111, 0.1511, 0.9458], ["O", 0.8479, 0.8743, 0.773], ["B", 0.8994, 0.0944, 0.5959], ["O", 0.6085, 0.5681, 0.8508], ["Ga", 0.4119, 0.1268, 0.6555], ["Ga", 0.6908, 0.7019, 0.8616], ["N", 0.0327, 0.2925, 0.8328], ["O", 0.0395, 0.203, 0.5008], ["O", 0.8089, 0.5744, 0.4974], ["O", 0.2465, 0.7373, 0.5459], ["B", 0.1609, 0.8735, 0.769], ["O", 0.5453, 0.4799, 0.9114], ["O", 0.752, 0.8802, 0.5862], ["O", 0.9058, 0.026, 0.6295], ["B", 0.2891, 0.901, 0.6461], ["B", 0.963, 0.2947, 0.5088], ["O", 0.6645, 0.7406, 0.6269], ["B", 0.3293, 0.4125, 0.7432], ["O", 0.9194, 0.1073, 0.8885], ["O", 0.8557, 0.3704, 0.4315], ["O", 0.7691, 0.5867, 0.6585], ["O", 0.255, 0.8356, 0.8943], ["B", 0.6511, 0.1863, 0.6565], ["O", 0.8833, 0.3825, 0.6975], ["B", 0.3396, 0.9535, 0.4697], ["B", 0.2414, 0.0428, 0.5246], ["B", 0.2579, 0.6802, 0.5092], ["B", 0.1226, 0.6652, 0.9504], ["Ga", 0.7825, 0.9967, 0.4684], ["B", 0.9665, 0.5796, 0.7998], ["O", 0.7708, 0.9196, 0.5188], ["Ga", 0.7931, 0.4238, 0.4798], ["O", 0.0329, 0.9381, 0.6761], ["Ga", 0.4174, 0.3726, 0.9278], ["B", 0.0386, 0.1328, 0.4681], ["O", 0.9468, 0.286, 0.9533], ["O", 0.6537, 0.1094, 0.9805], ["O", 0.6334, 0.4019, 0.4685], ["O", 0.5257, 0.2389, 0.9495], ["B", 0.2174, 0.9292, 0.92], ["O", 0.3372, 0.3857, 0.5445], ["O", 0.9529, 0.0484, 0.4623], ["O", 0.6533, 0.1126, 0.9105], ["O", 0.6379, 0.8879, 0.46], ["N", 0.6684, 0.6339, 0.9791], ["O", 0.3081, 0.5276, 0.7479], ["O", 0.8794, 0.8573, 0.9109], ["O", 0.8555, 0.3849, 0.8987], ["O", 0.2106, 0.7565, 0.7718], ["O", 0.5022, 0.8836, 0.5283], ["Ga", 0.2963, 0.2569, 0.5713], ["N", 0.192, 0.6459, 0.9128], ["B", 0.5042, 0.5373, 0.6128], ["O", 0.8443, 0.2891, 0.5057], ["O", 0.937, 0.6917, 0.7848], ["O", 0.1044, 0.6696, 0.7061], ["B", 0.923, 0.4729, 0.6803], ["O", 0.4212, 0.2532, 0.8117], ["O", 0.2039, 0.706, 0.8417], ["B", 0.7646, 0.7862, 0.6098], ["O", 0.2401, 0.8946, 0.6836], ["O", 0.4101, 0.5941, 0.5993], ["O", 0.6056, 0.2998, 0.5456], ["O", 0.7991, 0.781, 0.8325], ["B", 0.6165, 0.4128, 0.5615], ["Ga", 0.852, 0.9613, 0.871], ["O", 0.5979, 0.1893, 0.782], ["O", 0.3062, 0.5667, 0.5116], ["O", 0.1138, 0.978, 0.9103], ["Ga", 0.2663, 0.6495, 0.6095], ["B", 0.8754, 0.6308, 0.6448], ["O", 0.6405, 0.8689, 0.9434], ["N", 0.8769, 0.7262, 0.617], ["O", 0.5644, 0.5673, 0.647], ["O", 0.2888, 0.1743, 0.6924], ["N", 0.2243, 0.3243, 0.7463], ["O", 0.0168, 0.4009, 0.5174], ["B", 0.1025, 0.6083, 0.6724], ["O", 0.2633, 0.4539, 0.9323], ["N", 0.5485, 0.1788, 0.6811]]}, "definitions": "The barrier for holes is the channel's valence edge less the insulator's, and that for electrons is the insulator's conduction edge less the channel's. By our own rule, the glass's valence edge passes over one filled level for every 20 anions, which in oxides usually puts it 0.2 to 0.7 eV under the highest, and with nitrogen can put it further. Its conduction edge passes over up to as many empty levels that are spread over fewer than ten atoms.", "run_times": ["r²SCAN and HSE06 on the channel's crystal in our DFT code (8 atoms): 46 s on 16 vCPUs (Intel Xeon).", "melt, quench and vibrations of the glass with PET-MAD, 6 runs (131 atoms): 2,959 to 3,102 s each on 4 vCPUs (AMD EPYC).", "r²SCAN relaxation of the glass in our DFT code, 6 runs (131 atoms): 230 to 887 s each on 16 vCPUs (AMD EPYC, Intel Xeon).", "levels of the glass in our DFT code, once with HSE06 and twice with dielectric-dependent PBE0, 6 runs (131 atoms): 366 to 806 s each on 16 vCPUs (AMD EPYC, Intel Xeon).", "melt and quench of the insulator on the channel with PET-MAD, 10 runs (267 atoms): 1,077 to 2,590 s each on 16 vCPUs (AMD EPYC).", "r²SCAN relaxation of the stack in our DFT code, 10 runs (267 atoms): 258 to 478 s each on 16 vCPUs (AMD EPYC, Intel Xeon)."]}